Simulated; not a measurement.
{"formula": "GdRh2", "space_group": "Fd-3m", "property": "relaxed structure and ground state", "method": {"name": "PBE", "program": "VASP 6.6.1", "in_general": "The crystal is relaxed with density functional theory in VASP, a plane-wave PAW code, using PBE, a GGA functional, with spin. DFT starts from a learned potential's guess (PET-MAD or PET-OMat) where that lies near the starting structure, and from the starting structure too where the guess goes far. A few collinear magnetic orders are tried wherever a moment survives, and the relaxation keeps the starting symmetry unless such an order lowers it. All this is at 0 K, for perfectly ordered crystals, without zero-point energy, spin–orbit coupling, a Hubbard U or long-range dispersion forces. VASP gives the energies, forces and stresses, and our own optimiser moves the atoms and the cell, with the stress corrected for the finite cutoff."}, "caution": "Some of these results are doubtful; see the notes after them.", "structure": {"origin_choice": 2, "cell": {"a": 7.575}, "sites": [["Gd", "8a", 0.125, 0.125, 0.125], ["Rh", "16d", 0.5, 0.5, 0.5]], "relaxed_in": "PBE", "starting_structure": "a calculated one from the Materials Project", "before_relaxation": {"space_group": "Fd-3m", "origin_choice": 2, "cell": {"a": 7.531}, "sites": [["Gd", "8a", 0.125, 0.125, 0.125], ["Rh", "16d", 0.5, 0.5, 0.5]]}}, "values": {"volume_Å3_per_atom": 18.11, "density_g_per_cm3": 11.1, "formation_energy_eV_per_atom": -0.711, "band_gap_eV": 0.0, "magnetic_order": "ferromagnetic", "net_spin_moment_μB_per_formula_unit": 6.98, "largest_atomic_spin_moment_μB": 6.98}, "notes_on_the_results": {"notes": ["Relaxed GdRh₂: space group Fd-3m, 6 atoms in the primitive cell, 18.11 Å³ per atom, 11.10 g/cm³", "Neighbours: Gd has 12 Rh at 3.14 Å and 4 Gd at 3.28 Å. Rh has 6 Rh at 2.68 Å and 6 Gd at 3.14 Å [icosahedron].", "Formation energy: −0.711 eV per atom, from hcp Gd (space group P6_3/mmc, antiferromagnetic in PBE, unlike the real metal) and fcc Rh (space group Fm-3m).", "Magnetism: undecided, since the lowest states are too close to rank with confidence. One has opposed spins and no net moment, and the results here are for another, which is ferromagnetic, with a net moment of 6.98 μB per formula unit (μ₀M = 1.497 T). The moments within atomic spheres, whose radii are about 0.4 of each atom's shortest bond and so grow with it, are Gd 6.98, Rh −0.06 μB.", "This is the lowest state found from five collinear starts. On the structure relaxed from parallel spins, rougher runs with fewer k-points give the states these energies in meV per Gd, by the share of Gd–Gd pairs that are opposed: parallel, 0; 3/4 at 3.28 Å, +4.1; half at 3.28 Å, +5.2; 1/4 at 3.28 Å, +5.2; all at 3.28 Å, +7.3. With the full k-points, and relaxed only where that promised a gain, the best other state lies 4.1 meV per Gd higher.", "Band gap (PBE): none, so it is a metal. The density of states at the Fermi level, averaged over about 0.1 eV, is 0.53 per eV per atom. Its spin polarisation is 3%, in favour of the minority spin."]}, "run_times": {"this_calculation": ["VASP, PBE single point, 9 runs (spin-polarised): from 68 s (6 atoms, 4×4×4 k-mesh, light settings) to 13 min (12 atoms, 256 k-points) on 16 vCPUs, summing to 38 min.", "The learned potential PET-OMat, finite-difference Hessian to precondition DFT's relaxation (6 atoms): 13 s on 4 vCPUs (AMD EPYC).", "VASP, PBE relaxation (6 atoms, 6×6×6 k-mesh, spin-polarised, 3 steps): 4.9 min on 16 vCPUs (AMD EPYC).", "VASP, PBE single point with band energies (6 atoms, 8×8×8 k-mesh, bands at 45 k-points, spin-polarised): 3.2 min on 16 vCPUs (Intel Xeon).", "Together these used 12 vCPU-hours."]}}